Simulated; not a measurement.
{"formula": "VMn2Co", "space_group": "P4/mmm", "property": "relaxed structure and formation energy", "method": {"name": "r²SCAN", "program": "dft", "known_error": "On magnetic metals in our tests, it missed measured formation enthalpies by 0.08 eV per atom and volumes by 2% on average. Its competing phases and elements may have used any of our builds. Put on one zero, their energies agreed within 0.13 meV per atom in nine of ten, but about one magnetic run in fifty ended in another state."}, "notes": ["A learned potential took the relaxation's first steps, and DFT finished it. No distortion of lower symmetry was looked for, except any that an order of spins or orbitals brings, so the crystal may be unstable against one.", "The hull is built from a list of measured and predicted phases of these elements, in the same method. Most of those were relaxed by a learned potential and then loosely by DFT, which in a few left the potential's cell as it was.", "In our tests the cohesive energies of 22 transition metals missed by 0.4 eV per atom on average, and a compound carries its elements' errors in proportion.", "The states at the Fermi level are averaged over about 0.1 eV.", "The formation energy is relative to bcc V, antiferromagnetic δ-Mn (lower in r²SCAN than its usual form) and ferromagnetic fcc Co (lower in r²SCAN than its usual form).", "r²SCAN puts the magnetic metals Cr, Fe and Co too low in energy beside many of their compounds, so one that has been made can seem unstable, most of all where that element is among its competing phases. In our tests, the formation energies of CoSb, Co₂P, Zr₂Co, HfCo₂, FeGe, FeSi and Cr₃Si lay about 0.1 to 0.2 eV per atom above measured ones, but those of Pt's alloys with Cr or Fe (CrPt₃, FePt, FePt₃ and Fe₃Pt) lay about as far below.", "r²SCAN can give a metal moments that are too large, or that the real one lacks, and can choose the wrong order."], "values": {"formation_energy_eV_per_atom": -0.169, "energy_above_hull_meV_per_atom": 53, "cohesive_energy_eV_per_atom": 4.13, "band_gap_eV": 0.0, "states_at_fermi_level_per_eV_per_atom": 0.53, "unenhanced_sommerfeld_coefficient_mJ_per_K2_per_mol_of_atoms": 1.26, "density_g_per_cm3": 7.31, "volume_Å3_per_atom": 12.49, "magnetic_order": "ferrimagnetic", "kind_of_order_is_decided_in_this_method": true, "net_moment_μB_per_formula_unit": 4.93, "dimensions_of_bonding": 3, "is_polar": false, "nearest_neighbours_Å": {"Mn–Co": 2.5, "V–Mn": 2.57}, "neighbours": {"V": "8 Mn at 2.57 Å, 2 Co at 2.89 Å and 4 V at 2.94 Å", "Mn": "4 Co at 2.50 Å, 4 V at 2.57 Å and 6 Mn (1 at 2.77, 4 at 2.94 and 1 at 3.01 Å)", "Co": "8 Mn at 2.50 Å, 2 V at 2.89 Å and 4 Co at 2.94 Å"}, "lowest_mixture_of_other_formulas": [{"formula": "Mn2Co", "space_group": "I4/mmm", "share_of_atoms": 0.375, "formation_energy_eV_per_atom": -0.227, "structure_is_from": "our own calculations"}, {"formula": "VMn", "space_group": "Pm-3m", "share_of_atoms": 0.375, "formation_energy_eV_per_atom": -0.224, "structure_is_from": "the Materials Project"}, {"formula": "VMnCo2", "space_group": "Fm-3m", "share_of_atoms": 0.25, "formation_energy_eV_per_atom": -0.212, "structure_is_from": "our own calculations"}], "energy_above_that_mixture_meV_per_atom": 53}, "structure": {"cell": {"a": 2.94, "c": 5.779}, "sites": [["V", "1a", 0, 0, 0], ["Mn", "2h", 0.5, 0.5, 0.2606], ["Co", "1b", 0, 0, 0.5]], "relaxed_in": "r²SCAN", "before_relaxation": {"source": "a calculated one from the Alexandria database", "space_group": "P4/mmm", "cell": {"a": 2.914, "c": 5.67}, "sites": [["V", "1a", 0, 0, 0], ["Mn", "2h", 0.5, 0.5, 0.2532], ["Co", "1b", 0, 0, 0.5]]}}, "notes_on_the_results": {"notes": ["Another structure of this formula, one built by analogy with a form of CrMn₂Co, in space group Fm-3m, lies 24 meV per atom below the crystal. That structure has a formation energy of −0.192 eV per atom and 12.5 Å³ per atom, and is listed with 4 atoms in its primitive cell. On its own mesh of k-points, that structure's gap is zero in r²SCAN."]}, "run_times": {"relaxation_and_ground_state": ["The learned potential PET-OMat, first guess at the structure, which DFT may not use (4 atoms): 8 s on 4 vCPUs (Intel Xeon).", "r²SCAN single point (4 atoms, 192 k-points, spin-polarised): 21 s on 4 vCPUs (Intel Xeon).", "r²SCAN relaxation (4 atoms, 810 k-points, spin-polarised, 6 steps): 27 s on 4 vCPUs (Intel Xeon).", "r²SCAN relaxation, 3 runs (spin-polarised): from 9 s (8 atoms, 378 k-points, 4 steps) to 43 s (8 atoms, 392 k-points, 14 steps) on 16 vCPUs (Intel Xeon), summing to 93 s.", "r²SCAN single point, 20 runs (light settings): from 9 s (4 atoms, 576 k-points) to 46 s (8 atoms, 288 k-points, spin-polarised) on 4 vCPUs (Intel Xeon), summing to 7.3 min.", "r²SCAN single point (8 atoms, 840 k-points, spin-polarised): 12 s on 16 vCPUs (Intel Xeon).", "r²SCAN single point with band energies (4 atoms, 4,096 k-points, bands at 364 k-points, spin-polarised): 15 s on 16 vCPUs (Intel Xeon).", "Together these used 65 vCPU-minutes."]}}